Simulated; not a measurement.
{"formula": "KAgF3", "space_group": "Pnma", "property": "band gap", "method": {"name": "HSE06, without phonons or spin–orbit coupling", "program": "dft", "known_error": "We have no test on such magnets, and in our tests on 44 magnetic insulators of 3d metals HSE06 missed the measured gap by 0.7 eV on average."}, "notes": ["Coordinates of k are in the reciprocal axes of the conventional cell.", "The remaining notes are on the crystal's structure and ground state.", "r²SCAN can choose the wrong magnetic order, or give one to a crystal that really has none."], "caution": "The crystal's structure or ground state is in some doubt; see the notes after the results.", "structure": {"cell": {"a": 6.371, "b": 8.358, "c": 6.039}, "sites": [["K", "4c", 0.0553, 0.25, 0.5113], ["Ag", "4a", 0, 0, 0], ["F", "4c", -0.0166, 0.25, 0.067], ["F", "8d", 0.1869, 0.5347, 0.2785]], "relaxed_in": "r²SCAN", "starting_structure": "a measured one from the Crystallography Open Database"}, "values": {"band_gap_eV": 2.07, "gap_type": "indirect, but nearly direct", "valence_top_at": "Γ", "conduction_bottom_at": "zone-boundary point k = (0, 0.5, 0)", "least_direct_gap_eV": 2.09, "least_direct_gap_at": "zone-boundary point k = (0, 0.5, 0)", "sizes_of_the_largest_moments_within_atomic_spheres_μB": {"Ag": 0.58, "F": 0.1}}, "measured": ["Measured: ordered moment 0.47 μB (orthorhombic distorted perovskite, for Ag, 2 K, powder neutron diffraction).", "Measured: ordered moment 0.47 μB (for Ag, give or take 0.15, at 2 K, by neutron diffraction, on a powder)."], "ground_state": {"method": "r²SCAN", "program": "dft", "energy_above_hull_meV_per_atom": 0, "band_gap_eV": 0.29, "magnetic_order": "antiferromagnetic"}, "notes_on_the_results": {"notes": ["The remaining notes are on the crystal's structure and ground state.", "The crystal's relaxation moved far from the starting structure."]}, "run_times": {"this_property": ["HSE06 single point with band energies, 2 runs (20 atoms, 24 k-points, spin-polarised): 70 s (bands at 5 k-points) and 75 s (bands at 4 k-points) on 16 vCPUs (AMD EPYC)."]}}